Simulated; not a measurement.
{"material": "MnCu₂Al on 6H-SiC(0001)", "family": "contacts to silicon carbide", "design": {"semiconductor": "6H-SiC", "face": "(0001)", "contact": "MnCu2Al"}, "method": "Our DFT code. The contact is strained by up to 7% to fit the semiconductor's face, in up to eight orientations. For each, the learned potential PET-MAD searches where the two crystals end and how their outer atoms lie. Cells are ranked by its interface energy plus its energy for straining 1 nm of the contact. The lowest four, of those within 0.4 J/m² of the lowest, are relaxed in r²SCAN with PAW at 480 eV. Each alternates semiconductor and contact, with no vacuum and two interfaces, which are searched separately. Unless the face is polar, its barrier is the mean of the two. The electrostatic potential in the semiconductor's middle places the bulk's HSE06 band edges against r²SCAN's Fermi level, and the result is the mean over the cells. A cell's k-mesh is shifted to leave out the zone's centre and its other high-symmetry points, so that r²SCAN's narrow gap holds the Fermi level back less. VASP supplied the edges' small steps from the k-mesh to the true extrema, and the valence edge's rise by spin–orbit coupling.", "check_against_measurements": {"summary": "This method failed its comparison with measurements on such contacts. Against 8 published barriers of cleanly laid or reacted contacts on bare 6H-SiC, it was 0.39 eV off (root mean square), and 0.18 eV too high on average. Seven more, on oxygen-covered 3C-SiC, were 0.71 eV too low. Over all 15, the difference between two contacts was 0.51 eV off, which is worse than the 0.41 eV of predicting none, and had the right sign in only 12 of 23 pairs that differ by 0.2 eV or more. Most compounds, and interface energies, are unchecked. The calculated gaps are 0.11 to 0.14 eV under the measured ones in Hara's thesis (Kyoto University). So these values are this method's, and aren't known to be a real contact's.", "properties": {}}, "no_result": "1 of its 1 cells gave no result, as their electrons didn't reach self-consistency, their distances or energies were impossible, or their runs were lost.", "run_times": ["structure search with the learned potential PET-MAD (187 atoms): 847 s on 16 vCPUs (AMD EPYC)."]}